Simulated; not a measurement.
{"formula": "Ti3Mo2Ir", "space_group": "Cmmm", "property": "Bader charges", "method": {"name": "r²SCAN, with Bader's analysis of the density", "program": "our DFT code", "known_error": "In our tests on over 100 crystals, our DFT code's and VASP's mean charges of an element differed by 0.01 e in the median, and by about 0.3 e at most, in perchlorates, where our DFT code's match a calculation with all the electrons."}, "notes": ["Sites are numbered by element in the order of the structure's list, and are given only where an element's atoms differ by 0.05 e or more.", "A Bader charge is not an oxidation state: in a salt it's usually smaller, and in an alloy it also counts how the atoms share the space.", "Our own script averages the atoms' charges, and gives any maximum of the density on a bond between two like atoms of a non-metal or metalloid to those atoms.", "Electrons between the atoms, as in an electride, count as an atom's unless the density has a maximum there.", "The values leave out spin–orbit coupling."], "values": {"mean_charges_e": {"Ti": 1.25, "Mo": -0.9, "Ir": -1.95}, "charges_of_unlike_sites_e": {"Ti1": 1.31, "Ti2": 1.22}, "mean_basin_volumes_Å3": {"Ti": 9.8, "Mo": 19.8, "Ir": 22.9}}, "structure": {"cell": {"a": 4.476, "b": 13.285, "c": 3.085}, "sites": [["Ti", "2a", 0, 0, 0], ["Ti", "4i", 0, 0.3338, 0], ["Mo", "4j", 0, 0.1665, 0.5], ["Ir", "2c", 0.5, 0, 0.5]], "relaxed_in": "r²SCAN", "starting_structure": "a calculated one from the Alexandria database"}, "ground_state": {"method": "r²SCAN", "program": "our DFT code", "energy_above_hull_meV_per_atom": 49, "magnetic_order": "none"}, "run_times": {"this_property": ["Our DFT code, r²SCAN single point with Bader charges (6 atoms, 936 k-points): 26 s on 4 vCPUs (AMD EPYC)."]}}